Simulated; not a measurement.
{"molecule": "Ga(vinyl)3", "what": "The cross section and rate for the ionisation of trivinylgallium by electrons, with its polarisability, in the gas", "formula": "C6H9Ga", "ligands": {"vinyl": "vinyl"}, "about": "Each species is calculated as one molecule in vacuum, in its lowest form found. Molecules are chosen to fill series, and some have never been made.", "series": ["The ions of M(vinyl)3, in the gas", "The ions of GaX3, in the gas", "The ions of GaMe₃₋ₙ(vinyl)ₙ, in the gas", "The ions of Ga(vinyl)ₙ, in the gas"], "method": {"structure": "The lowest form found of the neutral, a singlet, from starts that the learned potential OrbMol-v2 proposed. It was relaxed in ωB97X-D3(BJ), in PySCF.", "cross_section": "The binary-encounter-Bethe (BEB) model of Kim and Rudd (Phys. Rev. A 50, 3954), a formula with no fitted constant, on the binding and kinetic energies of Hartree–Fock orbitals from PySCF 2.15.1. Those are in def2-TZVP. The level with the largest share (99%) of the orbital that ωB97X-D3(BJ)'s ion lacks is moved to ωB97M-V's vertical ionisation energy, as is any that lies above that, and the others keep Hartree–Fock's energies, which are often too deep. The rates depend strongly on those levels, so they're rougher than the peak. It's the total over all the ions that a collision gives, but leaves out excitation followed by autoionisation. Orbitals of like energies are listed together. Atoms beyond Ne have that basis uncontracted, and SBKJC core potentials, after Huo and Kim (Chem. Phys. Lett. 319, 576). Ionisation from those cores is left out.", "on_G₀W₀'s_levels": "The same sum, on ωB97X-D3(BJ)'s orbitals in that basis, with their binding energies from PySCF's G₀W₀ (density-fitted, by analytic continuation), and with no level moved. Each estimates a band of the photoelectron spectrum, without spin–orbit coupling, though beyond about 20 eV a real band often breaks up into satellites. Levels that DFT puts deeper than 40 eV only keep DFT's energies, and are marked so. A level's make-up is Löwdin's, in the free atoms' orbitals.", "dipole_and_polarisability": "ωB97M-V without its VV10 term, in PySCF, with all electrons in x2c-TZVPPall and diffuse functions. The polarisability is the electronic part alone, from the dipole in small static fields."}, "checks_against_measurements": ["On 13 measured peak cross sections of main-group molecules (etchants, CO2 and halides of Si, Ga, Ge and Sn), BEB on Hartree–Fock's levels is off by a mean of 1.54 Å² (20.6%), and it misses the limits that were set beforehand (20% in values, 50% in their differences, and 85% of those with the right sign). Its mean signed error is -9.8%, and its largest is 3.71 Å². Its differences between related molecules are 38% off, and 10 of the 11 that are clearly not zero have the right sign. On those 13, BEB on G₀W₀'s levels is off by 22.7%, and misses the limits too. On 7 more (alcohols, oxides of nitrogen and C2H2), which are too few to judge, the two are off by 12.5% and 20.6%, or 16.1% and 19.5% with a rough value for SiMe4.", "The rates, and the cross sections away from the peak, aren't checked.", "On 240 measured photoelectron bands up to 20 eV, of 50 small closed-shell molecules with no metal (matched in order), G₀W₀ is off by a mean of 0.24 eV (1.6%) and at most 1.0 eV, which passes the limit of 3% that was set beforehand. On 58 measured first bands of closed shells, many with heavy atoms, G₀W₀ is off by a mean of 0.15 eV (1.3%) and at most 0.5 eV, which passes the limit of 3% that was set beforehand. Radicals' aren't checked.", "On 16 measured polarisabilities (of hydrides, halides, three metallocenes and OsO4), ωB97M-V is off by a mean of 0.31 Å³ (3.6%), which passes the limit of 6% that was set beforehand, as do its trends. It had no case like this one, so this counts as unchecked."], "vertical_ionisation_energy_eV": {"ωB97M-V": 9.71, "PBE0-D3(BJ)": 9.36, "r²SCAN-D4": 9.09, "B2GP-PLYP-D3(BJ)": 9.67, "CCSD(T)": 9.79}, "Hartree–Fock_orbitals_[binding_eV,kinetic_eV,electrons]": [[10.0, 26.7, 4], [10.6, 23.6, 2], [10.8, 37.1, 4, "moved to the ionisation energy"], [13.6, 27.7, 2], [14.9, 34.0, 4], [15.7, 34.0, 2], [16.9, 27.4, 4], [17.3, 25.2, 2], [20.8, 34.5, 6], [27.7, 46.0, 6], [31.3, 346.1, 10], [122.5, 166.8, 6], [178.5, 88.6, 2], [305.5, 436.0, 12]], "BEB_cross_section_Å²": {"10 eV": 0.0714, "12 eV": 1.39, "15 eV": 3.45, "20 eV": 7.18, "30 eV": 12.6, "50 eV": 17.0, "70 eV": 17.9, "100 eV": 17.3, "200 eV": 13.7, "500 eV": 8.16, "1000 eV": 5.02}, "its_peak": {"eV": 72, "Å²": 17.9}, "BEB_rate_coefficient_for_Maxwellian_electrons_m³_per_s": {"kT = 2 eV": {"value": 6.3e-16, "with_the_methods'_highest_and_lowest_ionisation_energies": [6.1e-16, 7.6e-16]}, "kT = 3 eV": {"value": 4.6e-15, "with_the_methods'_highest_and_lowest_ionisation_energies": [4.6e-15, 5.2e-15]}, "kT = 5 eV": {"value": 2.7e-14, "with_the_methods'_highest_and_lowest_ionisation_energies": [2.7e-14, 3e-14]}, "kT = 10 eV": {"value": 1.3e-13, "with_the_methods'_highest_and_lowest_ionisation_energies": [1.3e-13, 1.4e-13]}}, "on_G₀W₀'s_levels": {"G₀W₀_levels_[binding_eV,kinetic_eV,electrons,make-up]": [[10.0, 39.2, 4, "61% C 2p"], [10.1, 29.3, 4, "98% C 2p"], [10.6, 25.5, 2, "91% C 2p"], [12.9, 28.2, 2, "49% C 2p, 37% H 1s"], [13.7, 35.2, 4, "64% C 2p, 28% H 1s"], [14.4, 34.8, 2, "70% C 2p, 21% H 1s"], [15.6, 28.6, 4, "68% C 2p, 26% H 1s"], [15.9, 26.3, 2, "67% C 2p"], [18.7, 37.0, 4, "32% H 1s, 31% C 2s"], [18.8, 36.2, 2, "32% C 2s, 29% C 2p"], [23.9, 98.2, 6, "52% C 2s"], [25.4, 289.7, 6, "81% Ga 3d"], [25.5, 353.8, 4, "100% Ga 3d"], [104.7, 165.6, 6, "100% Ga 3p", "DFT's"], [155.6, 87.9, 2, "99% Ga 3s", "DFT's"], [279.5, 435.5, 12, "99% C 1s", "DFT's"]], "BEB_cross_section_Å²": {"12 eV": 1.18, "15 eV": 3.37, "20 eV": 7.53, "30 eV": 13.4, "50 eV": 18.0, "70 eV": 18.9, "100 eV": 18.3, "200 eV": 14.6, "500 eV": 8.75, "1000 eV": 5.4}, "its_peak": {"eV": 72, "Å²": 18.9}, "BEB_rate_coefficient_for_Maxwellian_electrons_m³_per_s": {"kT = 2 eV": 5.7e-16, "kT = 3 eV": 4.5e-15, "kT = 5 eV": 2.8e-14, "kT = 10 eV": 1.4e-13}, "agreement": "Its first level, at 10.04 eV, is 3% above ωB97M-V's vertical ionisation energy without its spin–orbit shift. Its peak is 6% above that on Hartree–Fock's levels, and its rate at kT = 3 eV is 3% below theirs."}, "in_ωB97M-V": {"dipole_moment_D": 0.01, "mean_polarisability_Å³": 15.5}, "atoms_in_ωB97X-D3(BJ)_Å": "Ga 0.000 0.000 0.000; C -0.281 2.623 1.140; C 0.409 1.892 0.251; H -1.086 2.188 1.746; H -0.083 3.689 1.314; H 1.199 2.404 -0.313; C -1.692 -2.144 0.894; C -1.414 -0.841 1.050; H -1.139 -2.772 0.183; H -2.480 -2.657 1.462; H -2.014 -0.286 1.783; C 1.976 -0.479 -2.030; C 1.003 -1.050 -1.305; H 2.565 -1.031 -2.775; H 2.236 0.582 -1.916; H 0.808 -2.116 -1.479", "run_times": ["ωB97X-D3(BJ) relaxations of a neutral species, with its vibrations, and its single points in four functionals and with spin–orbit coupling, and its ions at that structure, its Hartree–Fock orbitals and its dipole in small fields, in PySCF (16 atoms): 734 s on 8 vCPUs (AMD EPYC).", "ωB97X-D3(BJ) single points of a neutral and its cation, with the neutral's Hartree–Fock orbitals and G0W0 levels, in PySCF (16 atoms): 271 s on 8 vCPUs (AMD EPYC)."]}